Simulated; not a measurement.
{"formula": "K2TaSbO6", "space_group": "Fm-3m", "property": "band gap", "method": {"name": "HSE06, without phonons or spin–orbit coupling, but for the values that name the coupling", "program": "dft"}, "notes": ["The change that spin–orbit coupling makes to the gap is from HSE06 made self-consistent with it."], "values": {"band_gap_eV": 4.44, "gap_type": "indirect", "valence_top_at": "Γ", "conduction_bottom_at": "X", "least_direct_gap_eV": 4.48, "least_direct_gap_at": "X", "band_gap_with_spin_orbit_eV": 4.43, "least_direct_gap_with_spin_orbit_eV": 4.47}, "structure": {"cell": {"a": 7.947}, "sites": [["K", "8c", 0.25, 0.25, 0.25], ["Ta", "4a", 0, 0, 0], ["Sb", "4b", 0.5, 0.5, 0.5], ["O", "24e", 0.2499, 0, 0]], "relaxed_in": "r²SCAN", "starting_structure": "a calculated one from the Alexandria database"}, "ground_state": {"method": "r²SCAN", "program": "dft", "energy_above_hull_meV_per_atom": 13, "band_gap_eV": 3.36, "band_gap_with_spin_orbit_eV": 3.35, "magnetic_order": "none"}, "notes_on_the_results": {"on_the_method": {"known_error": "In our tests on 35 oxides of early transition metals to which it gave over 4 eV, HSE06's gap was always wider than the measured one, mostly an edge of absorption, by 1.0 eV on average."}}, "run_times": {"this_property": ["HSE06 single point (10 atoms, 4×4×4 k-mesh): 14 s on 16 vCPUs (Intel Xeon).", "HSE06 single point with band energies (10 atoms, 3×3×3 k-mesh, bands at 1 k-point): 9 s on 16 vCPUs (Intel Xeon).", "HSE06+SOC single point with band energies (10 atoms, 3×3×3 k-mesh, bands at 1 k-point): 18 s on 16 vCPUs (Intel Xeon).", "Together these used 11 vCPU-minutes."]}}